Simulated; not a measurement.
{"property": "adsorption energy beyond DFT", "adsorbate": "H2O", "adsorbate_name": "water", "adsorbate_formula": "H2O", "surface": "α-cristobalite SiO₂(101) with 4.9 single silanols per nm²", "series": ["Adsorption of the hydrides of C, N, O and F on α-cristobalite SiO₂(101) with 4.9 single silanols per nm², changing the element", "Adsorption of the hydrides of group 16 on α-cristobalite SiO₂(101) with 4.9 single silanols per nm², changing the element", "Adsorption of water and the alcohols, ROH, on α-cristobalite SiO₂(101) with 4.9 single silanols per nm², changing the group R", "Adsorption of OHx on α-cristobalite SiO₂(101) with 4.9 single silanols per nm², changing the number of H", "Adsorption of oxidants on α-cristobalite SiO₂(101) with 4.9 single silanols per nm², changing the oxidant", "Adsorption of H2O on hydroxylated crystalline oxides, changing the oxide", "Adsorption of H2O on hydroxylated SiO₂, changing its form and face", "Adsorption of H2O on the metals, nitrides and oxides that meet in selective deposition, changing the surface", "Adsorption of H2O on α-cristobalite SiO₂(101), changing how the surface is ended"], "definition": "The energy of the slab with one adsorbate, less those of the relaxed clean slab and the free adsorbate, so that a negative one means binding. It has no zero-point, thermal or spin–orbit term.", "slab": "The slab was cut from the bulk crystal, with two sheets of tetrahedra. Its lowest layers are held at the bulk's places, and their cut bonds are capped with H. Its top was annealed with the learned potential PET-MAD-S 1.6, and r²SCAN+rVV10 then chose among several forms. Its cell has 64 O, 32 Si and 16 H, and one adsorbate on one side, which is 0.61 per nm².", "structures": "A value beyond DFT is from single points on r²SCAN+rVV10's lattice and structures, and not at its own minimum. The structure with the adsorbate is the lowest found in which it stays whole, from poses that learned potentials proposed. No atom of it is within bonding distance of the surface. It donates 1 hydrogen bond and accepts 2 hydrogen bonds.", "methods": {"RPA": "Exact exchange and the RPA's correlation on PBEsol's orbitals, with PAW, cutoffs of 570 eV for the orbitals and 200 eV for the response, and the DFT code's own corrections for that cutoff and for the mesh. It takes the whole slab, without spin, in a cell 22 Å high, with the Γ point, and the free adsorbate in a box. rSE adds renormalised single excitations.", "CCSD(T)-corrected": "The slab's value in RPA+rSE, plus CCSD(T)'s less RPA+rSE's on the slab's atoms that lie round the adsorbate, which are cut alike from the clean slab. With H on their 11 cut bonds they make the cluster H14O13Si7. CCSD(T) is MP2, extrapolated from triple- and quadruple-zeta sets with half of the counterpoise correction, plus its difference from MP2 in the smaller set, with frozen cores, frozen natural orbitals and a tolerance of 1 meV. The sets are correlation-consistent, with diffuse functions on O. The cluster's RPA is extrapolated like its MP2, and its functionals take the larger set.", "the functionals": "Plane-wave PAW DFT, with a dipole correction and Gaussian smearing of 0.01 eV, extrapolated to none. r²SCAN+rVV10 relaxed the slabs at a cutoff of 570 eV with the Γ point. rev-vdW-DF2, RPBE-D3, HSE06-D3 and ωB97M-V are self-consistent single points on those structures, at 510 eV (570 for ωB97M-V). D3 is the dftd3 library's, with zero damping for RPBE and Becke–Johnson damping for HSE06. The free adsorbate is in a box, at Γ. The DFT code's cutoffs are the middle of a smooth edge, and its single points have its search for lower electronic states. The slab's runs have no spin, and that with the adsorbate was tested for a magnetic state."}, "known_errors": {"beyond DFT": "Against 14 measured energies of small molecules on hydroxylated silica, CCSD(T)-corrected erred by 0.43 eV (79%) on average, nearly all by binding too strongly, which missed our marks; r²SCAN+rVV10 erred by 0.51 eV (95%) in the same cases. All but one set a powder against the best site of one patch of glass, which is a hollow or a strained Si. In tests of convergence alone, a finer mesh or a higher response cutoff moved the RPA by 0.01 eV (1%) on average. A larger cluster moved the corrected value by 0.01 eV (1%). It also keeps the difference between RPA+rSE in plane waves and in Gaussians, which was 0.02 eV (2%) on average and 0.09 eV at most.", "the functionals": "Against 14 measured energies of small molecules on hydroxylated silica, r²SCAN+rVV10 failed our check. It missed them by 0.51 eV on average (95% of their mean), mostly binding too strongly, and changes between like cases by 0.30 eV (326%). The other methods' errors in the energies were 83% in rev-vdW-DF2, 78% in RPBE-D3, 101% in HSE06-D3 and 93% in ωB97M-V. All but one of those cases set a powder against the best site of a small patch of glass, which has deep hollows and strained Si. They leave out additions across a Si–O bond, by a rule made after the first results. On quartz, the one crystal, r²SCAN+rVV10's error was 5%. In 76 adsorptions of molecules on silicon and, less often, its oxide and nitride, mostly weak ones, the mean differences from our values corrected to CCSD(T) were 8% (0.05 eV) for r²SCAN+rVV10, 10% for rev-vdW-DF2, 12% for ωB97M-V, 15% for RPBE-D3 and 17% for HSE06-D3. In 70 random cases, two searches that were at least as thorough as this one differed by over 0.05 eV in five (by up to 1.2 eV, or about 50%), and in a sixth only one of them found a minimum with the molecule whole. So a lower structure is missed in a few per cent or more. In 25 cases, 1.3 to 2 times the area moved the energy by 0.02 eV on average (1%), and 0.19 at most. In 27 cases on nine crystalline faces, a slab half as thick again moved it by 0.01 eV on average (1%) and 0.08 at most, but on rutile TiO₂(110) the thickness moved it by up to 0.3 eV (12%)."}, "adsorption_energy_eV": {"CCSD(T)-corrected": -0.68, "RPA+rSE": -0.69, "RPA": -0.6, "r²SCAN+rVV10": -0.74, "rev-vdW-DF2": -0.69, "RPBE-D3": -0.58, "HSE06-D3": -0.72, "ωB97M-V": -0.68}, "agreement": "All the methods agree on the sign.", "by_how_much_each_binds_more_than_that_CCSD(T)_value_percent": {"RPA+rSE": 1, "RPA": -12, "r²SCAN+rVV10": 9, "rev-vdW-DF2": 1, "RPBE-D3": -15, "HSE06-D3": 6, "ωB97M-V": 0}, "parts_of_RPA+rSE_eV": {"without_correlation": -0.3, "RPA_correlation": -0.3, "single_excitations": -0.09}, "the_cluster": {"adsorption_energy_on_it_alone_eV": {"r²SCAN+rVV10": -0.7, "ωB97M-V": -0.64, "Hartree–Fock": -0.4, "MP2": -0.64, "RPA": -0.56, "RPA+rSE": -0.65, "CCSD(T)": -0.64}, "the_slab's_CCSD(T)_value_with_r²SCAN+rVV10_in_place_of_RPA+rSE_eV": -0.68, "whole_counterpoise_correction_of_extrapolated_MP2_eV": 0.009, "largest_T1_diagnostic": 0.012, "structure": {"about": "In Å, with z along the outward normal. The cluster's last 11 H are its caps.", "adsorbate": ["O 0.00 0.00 0.00", "H 0.52 -0.70 -0.44", "H 0.06 -0.18 0.94"], "cluster": ["O 2.16 -1.20 -3.87", "O -1.56 1.95 -3.90", "Si 2.95 0.22 -3.88", "Si -0.75 3.34 -3.89", "O 1.96 1.43 -3.50", "Si -1.39 -2.07 -3.31", "O -3.63 0.46 -3.16", "O 0.09 -2.69 -3.08", "O -1.26 -0.51 -2.91", "O 2.48 -3.65 -2.94", "Si 1.62 -2.30 -2.82", "Si -2.11 0.87 -2.81", "O 4.14 0.22 -2.79", "O 0.40 3.36 -2.75", "Si 1.77 2.58 -2.36", "Si 5.45 -0.66 -2.44", "O -2.43 -2.86 -2.35", "O 1.76 -1.69 -1.29", "O -1.93 1.51 -1.33", "H 2.66 -1.50 -1.00", "H -1.39 0.97 -0.73", "O 1.72 1.99 -0.87", "H 1.05 1.35 -0.58", "H 3.54 0.42 -5.24", "H -0.14 3.56 -5.23", "H -1.67 4.47 -3.60", "H -1.82 -2.24 -4.72", "H -4.51 0.85 -3.25", "H 2.42 -4.58 -3.16", "H 2.91 3.53 -2.36", "H 5.66 -1.67 -3.50", "H 6.62 0.24 -2.35", "H 5.12 -1.34 -1.16", "H -3.18 -3.45 -2.41"]}}, "run_times": ["r²SCAN+rVV10 and ωB97M-V on capped clusters or the free adsorbate, in a quadruple-zeta basis, in the DFT code (37 atoms): 10 s on one H100.", "r²SCAN+rVV10 and ωB97M-V on capped clusters or the free adsorbate, in a quadruple-zeta basis, in the DFT code (3 atoms): 3 s on 16 vCPUs (AMD EPYC).", "MP2 on capped clusters or the adsorbate, in triple- and quadruple-zeta bases, in the DFT code (37 atoms): 102 s on one H200.", "MP2 on capped clusters or the adsorbate, in triple- and quadruple-zeta bases, in the DFT code (3 atoms): 3 s on 16 vCPUs (AMD EPYC).", "the RPA on PBEsol's orbitals, for capped clusters or the adsorbate, in triple- and quadruple-zeta bases, in the DFT code (37 atoms): 95 s on one H200.", "the RPA on PBEsol's orbitals, for capped clusters or the adsorbate, in triple- and quadruple-zeta bases, in the DFT code (3 atoms): 4 s on 16 vCPUs (AMD EPYC).", "CCSD(T) on capped clusters or the free adsorbate, in a triple-zeta basis, in the DFT code (37 atoms): 35 s on one H100.", "CCSD(T) on capped clusters or the free adsorbate, in a triple-zeta basis, in the DFT code (3 atoms): 2 s on 16 vCPUs (AMD EPYC).", "the RPA on PBEsol's orbitals, in the DFT code, 2 runs (112 to 115 atoms): 71 to 83 s each on one H200.", "the RPA on PBEsol's orbitals, for the free adsorbate, in the DFT code (3 atoms): 14 s on one H200."]}